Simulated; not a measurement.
{"formula": "Cs2UO2Cl4", "space_group": "C2/m", "property": "Seebeck coefficient against doping and temperature", "of": {"carriers": "holes"}, "method": {"name": "Boltzmann equation at a constant relaxation time, on r²SCAN's bands with spin–orbit coupling and without rVV10", "program": "The DFT code and BoltzTraP2 26.3.1", "known_error": "In our only tests with gaps over 1 eV in r²SCAN, on three oxides and TiCoSb, whose gaps reach 2.2 eV, it fell short of all 14 measured coefficients, typically by a third."}, "notes": ["BoltzTraP2 interpolated the bands from 55 k-points that symmetry leaves distinct, and misses further points near the edges by about 1 meV.", "Each mass is that of one parabolic band with as many holes and the same conductivity or Seebeck coefficient.", "The values without an axis are for grains of all orientations side by side. In so low a symmetry the axes are the conductivity's principal ones, which are found anew at each doping and temperature.", "While one sign of carrier conducts, the coefficient depends on how the relaxation time changes with energy, and not on its length. The second set of values has scattering in proportion to the density of states, which in doped crystals missed measurements by more, nearly always falling short, and sometimes had the wrong sign.", "Doping only moves the Fermi level in the static crystal's bands, which is crude at 10²¹ per cm³. Phonon drag and polarons are left out, and whether the crystal can be so doped or so heated isn't calculated.", "The remaining notes are on the crystal's structure and ground state.", "Where empty 5f levels set the gap, that in r²SCAN+rVV10 can be far narrower than a hybrid functional's, and we haven't tested it against measurement.", "With spin–orbit coupling a gap in r²SCAN+rVV10 is usually too narrow, so it needn't be nearer the real one than the gap without."], "caution": "Some of these results are doubtful; see the notes after them.", "values": {"net_doping_per_cm3": [1e+18, 1e+19, 1e+20, 1e+21], "seebeck_coefficient_microvolt_per_K": {"300 K": [766, 568, 369, 169], "600 K": [804, 606, 407, 206], "900 K": [830, 632, 433, 233]}, "seebeck_coefficient_with_scattering_by_density_of_states_microvolt_per_K": {"300 K": [773, 575, 377, 185], "600 K": [818, 620, 422, 220], "900 K": [838, 639, 441, 240]}, "seebeck_coefficient_by_axis_microvolt_per_K": {"best conducting": {"300 K": [776, 578, 379, 180], "600 K": [805, 606, 408, 204], "900 K": [819, 621, 422, 219]}, "second": {"300 K": [736, 538, 339, 136], "600 K": [796, 598, 400, 206], "900 K": [847, 648, 450, 256]}, "third": {"300 K": [771, 572, 373, 168], "600 K": [813, 615, 416, 217], "900 K": [857, 659, 461, 264]}}, "conductivity_over_relaxation_time_1e18_per_ohm_m_s": {"300 K": [0.0027, 0.027, 0.27, 2.6], "600 K": [0.0023, 0.023, 0.23, 2.2], "900 K": [0.002, 0.02, 0.2, 1.9]}, "conductivity_over_relaxation_time_by_axis_1e18_per_ohm_m_s": {"best conducting": {"300 K": [0.0052, 0.052, 0.52, 5.1], "600 K": [0.0046, 0.046, 0.46, 4.4], "900 K": [0.0039, 0.039, 0.39, 3.7]}, "second": {"300 K": [0.0019, 0.019, 0.19, 1.6], "600 K": [0.0013, 0.013, 0.13, 1.2], "900 K": [0.0012, 0.012, 0.12, 1.1]}, "third": {"300 K": [0.001, 0.01, 0.1, 1.0], "600 K": [0.00088, 0.0088, 0.088, 0.85], "900 K": [0.00083, 0.0083, 0.083, 0.81]}}, "fermi_level_below_the_valence_band_top_eV": {"300 K": [-0.18, -0.12, -0.06, 0.01], "600 K": [-0.4, -0.28, -0.16, -0.03], "900 K": [-0.63, -0.45, -0.27, -0.08]}, "conductivity_mass_in_electron_masses": {"300 K": [10, 10, 10, 11], "600 K": [12, 12, 12, 13], "900 K": [14, 14, 14, 15]}, "seebeck_mass_in_electron_masses": {"300 K": [8.3, 8.3, 8.2, 7.3], "600 K": [5.6, 5.6, 5.5, 5.0], "900 K": [4.5, 4.5, 4.5, 4.2]}, "highest_power_factor_over_relaxation_time_1e10_W_per_m_K2_s": {"300 K": 7.4, "600 K": 9.1, "900 K": 10}, "doping_at_that_power_factor_per_cm3": {"300 K": 8e+20, "600 K": 1e+21, "900 K": 1e+21}, "seebeck_coefficient_at_that_power_factor_microvolt_per_K": {"300 K": 186, "600 K": 206, "900 K": 233}, "gap_of_these_bands_eV": 2.3}, "structure": {"cell": {"a": 11.818, "b": 7.581, "c": 5.805, "beta": 101.41}, "sites": [["Cs", "4i", 0.3331, 0, 0.6756], ["U", "2a", 0, 0, 0], ["O", "4i", 0.1206, 0, 0.2394], ["Cl", "8j", 0.1009, 0.2543, 0.7945]], "relaxed_in": "r²SCAN+rVV10", "starting_structure": "a measured one from the Crystallography Open Database"}, "ground_state": {"method": "r²SCAN+rVV10", "program": "dft", "energy_above_hull_meV_per_atom": 0, "magnetic_order": "none"}, "notes_on_the_results": {"notes": ["The holes are so heavy that they may hop rather than move in bands, which the calculation assumes.", "The bands have a gap of 2.30 eV, against a gap of 2.56 eV without spin–orbit coupling. r²SCAN puts empty f bands too low and filled ones too high, so these results would be unreliable if the narrow f bands of U lay near a band edge, which this calculation doesn't tell.", "Within 0.3 eV of their top, the valence bands have maxima at Γ (one valley), at the zone-boundary point k = (1, 0, 0) (one valley, 0.15 eV lower) and at a point near k = (0.02, 0.52, −0.5) (2 valleys, 0.22 eV lower). Here k is in the reciprocal axes of the conventional cell. Valleys with a barrier of under 15 meV between them count as one.", "The highest power factor is sought among the dopings of 10¹⁷ to 10²¹ per cm³ that give the coefficient the carriers' own sign, and leave the Fermi level within 0.5 eV of the gap. At 600 and 900 K it is still rising at one of those limits."]}, "run_times": {"this_property": ["r²SCAN single point, 2 runs (9 atoms): 7 s (36 k-points) and 21 s (180 k-points) on 4 vCPUs (AMD EPYC).", "r²SCAN single point with band energies, 2 runs (9 atoms, 36 k-points): 22 s (bands at 84 k-points) and 27 s (bands at 26 k-points) on 4 vCPUs.", "r²SCAN+SOC single point with band energies, 2 runs (9 atoms, 36 k-points): 10 s (bands at 28 k-points) and 14 s (bands at 55 k-points) on 16 vCPUs.", "BoltzTraP2, band interpolation and Boltzmann transport (9 atoms, 13 bands, 55 irreducible k-points): 5 s on 4 vCPUs (AMD EPYC).", "BoltzTraP2, band interpolation and search for valleys (9 atoms, 13 bands, 55 irreducible k-points): 2 s on 4 vCPUs (AMD EPYC).", "Together these used 12 vCPU-minutes."]}}